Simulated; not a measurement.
{"formula": "BaCu6Te6S", "space_group": "P2", "property": "band gap", "method": {"name": "HSE06, without phonons or spin–orbit coupling, but for the values that name the coupling", "program": "dft", "known_error": "In our tests on 80 compounds of Cu or Ag, HSE06 missed the measured gap by 0.35 eV on average, and was usually too narrow."}, "notes": ["The change that spin–orbit coupling makes to the gap is from HSE06 made self-consistent with it.", "Coordinates of k are in the reciprocal axes of the conventional cell.", "The remaining notes are on the crystal's structure and ground state.", "r²SCAN puts Cu's and Ag's filled d levels too high, so such a compound's gap is typically 0.6 to 1.1 eV too narrow, and can close."], "caution": "Some of these results are doubtful; see the notes after them.", "structure": {"cell": {"a": 6.897, "b": 6.919, "c": 6.986, "beta": 90.81}, "sites": [["Ba", "1a", 0, 0, 0], ["Cu", "2e", 0.2928, 0.3095, 0.6936], ["Cu", "2e", 0.315, 0.3144, 0.3132], ["Cu", "2e", 0.3113, 0.6949, 0.6967], ["Te", "1c", 0.5, 0.206, 0], ["Te", "1c", 0.5, 0.798, 0], ["Te", "2e", 0.0079, 0.5026, 0.2035], ["Te", "2e", 0.206, 0.9989, 0.5015], ["S", "1d", 0.5, 0.5106, 0.5]], "relaxed_in": "r²SCAN", "starting_structure": "a calculated one from the Materials Project"}, "values": {"band_gap_eV": 0.22, "gap_type": "indirect", "valence_top_at": "zone-boundary point k = (0, 0.5, 0)", "conduction_bottom_at": "zone-boundary point k = (0.5, 0, 0)", "least_direct_gap_eV": 0.3, "least_direct_gap_at": "zone-boundary point k = (0, 0.5, 0)", "band_gap_with_spin_orbit_eV": 0.24, "least_direct_gap_with_spin_orbit_eV": 0.32}, "ground_state": {"method": "r²SCAN", "program": "dft", "energy_above_hull_meV_per_atom": 21, "band_gap_eV": 0.0, "band_gap_with_spin_orbit_eV": 0.0, "magnetic_order": "none"}, "notes_on_the_results": {"notes": ["In so narrow a gap the coupling may have inverted the bands, which this calculation doesn't check."]}, "run_times": {"this_property": ["HSE06 single point with band energies, 9 runs (14 atoms): from 40 s (16 k-points, bands at 5 k-points) to 82 s (54 k-points, bands at 12 k-points) on 16 vCPUs (AMD EPYC), summing to 8.2 min.", "HSE06 single point, 3 runs (14 atoms): from 25 s (16 k-points) to 55 s (54 k-points) on 16 vCPUs (AMD EPYC), summing to 1.8 min.", "HSE06+SOC single point with band energies, 3 runs (14 atoms, 3×3×3 k-mesh): from 6.8 min (bands at 4 k-points) to 9.6 min (bands at 7 k-points) on 16 vCPUs (AMD EPYC), summing to 25 min.", "Together these used 9.4 vCPU-hours."]}}